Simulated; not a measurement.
{"formula": "BaMn3O6", "space_group": "C2/m", "property": "surface energy and work function", "of": {"face": "(0 1 0)", "termination": "BaMn3O6, with BaMn3O6 at 1.99 Å beneath it as cut"}, "method": {"name": "r²SCAN on a slab", "program": "dft", "known_error": "In our r²SCAN tests on four faces of Fe and Ni, work functions were 0.25 to 1.0 eV too low, and Fe's mean surface energy matched measurement; other magnets' are untested."}, "notes": ["The slab was started in the crystal's magnetic order, and no other was tried at the face.", "The surface stress is rough: in our test on one face of a metal, it went from 0.8 to 1.9 N/m with the mesh and the thickness.", "The moments are sizes, for each element's outermost atoms, however deep those lie. Each is within a sphere whose radius is about 0.4 of its atom's shortest bond, so a change in that bond at the face changes the value by that alone.", "The cut breaks 13.9 Ba–O (2.82 to 2.91 Å) and 10.4 Mn–O (1.99 to 2.04 Å) bonds per nm², for the two new faces together.", "The slab's atoms weren't shaken in DFT, so any distortion that orders the orbitals at the face may have been missed. In our tests with a U on six faces whose ions have a choice of orbitals, shaking lowered two surface energies, by 12 and 23%.", "The slab is bare and stoichiometric. A learned potential (PET-OMat) chose its cut and starting positions, from which r²SCAN relaxed it. A reconstruction may have been missed, and no other thickness was tried.", "The remaining notes are on the crystal's structure and ground state.", "Without a U, r²SCAN can turn an insulating oxide or halide with moments into a metal.", "r²SCAN can give a metal moments that are too large, or that the real one lacks, and can choose the wrong order."], "caution": "Some of these results are doubtful; see the notes after them.", "structure": {"cell": {"a": 20.632, "b": 3.985, "c": 5.638, "beta": 97.65}, "sites": [["Ba", "4i", 0.4311, 0, 0.2168], ["Mn", "4i", 0.0636, 0, 0.2807], ["Mn", "4i", 0.2068, 0, 0.3501], ["Mn", "4i", 0.2066, 0, 0.8487], ["O", "2a", 0, 0, 0], ["O", "2c", 0, 0, 0.5], ["O", "4i", 0.1445, 0, 0.5623], ["O", "4i", 0.1457, 0, 0.0715], ["O", "4i", 0.2725, 0, 0.6334], ["O", "4i", 0.2747, 0, 0.1372], ["O", "4i", 0.4349, 0, 0.7197]], "relaxed_in": "r²SCAN", "starting_structure": "a calculated one from the Materials Project", "slab": {"atoms": 120, "thickness_A": 12.0, "surface_cell": {"a": 5.64, "b": 20.65, "gamma": 82.0}}}, "values": {"surface_energy_J_per_m2": 0.66, "work_function_eV": 4.21, "tensile_surface_stress_averaged_over_directions_N_per_m": 2.1, "outer_atoms_move_out_from_slab_middle_A": {"Ba": 0.05, "Mn": {"least": -0.27, "greatest": 0.12}, "O": {"least": -0.2, "greatest": 0.19}}, "moment_within_spheres_of_topmost_atoms_μB": {"Mn": 3.12}, "their_moment_within_spheres_in_the_crystal_μB": {"Mn": 3.04}}, "ground_state": {"method": "r²SCAN", "program": "dft", "energy_above_hull_meV_per_atom": 49, "magnetic_order": "ferrimagnetic", "kind_of_order_is_decided_in_this_method": false}, "notes_on_the_results": {"notes": ["In r²SCAN+U (U = 1.7 eV on Mn) the crystal is a metal. Here it's relaxed and cut without the U, which our slabs keep only for closed shells, or for magnets with a clear gap. The slab's d or f electrons may still have settled in other orbitals than the crystal's, which isn't checked directly.", "The remaining notes are on the crystal's structure and ground state.", "The magnetic order is undecided, since the lowest states are too close to rank with confidence."]}, "run_times": {"this_property": ["The learned potential PET-OMat, first guess at the structure, which DFT may not use (20 atoms): 9 s on 4 vCPUs (Intel Xeon).", "The learned potential PET-OMat, screening and relaxations of candidate slabs, 4 runs: from 90 s (at most 96 atoms, 1 face) to 3.7 min (at most 96 atoms, 13 faces) on 16 vCPUs, summing to 8.8 min.", "r²SCAN relaxation in a fixed cell, 3 runs (spin-polarised, cell with vacuum): from 2.1 min (60 atoms, 28 k-points, 8 steps) to 9.3 min (40 atoms, 35 k-points, 9 steps) on 16 vCPUs, summing to 14 min.", "r²SCAN single point, 6 runs (spin-polarised): from 94 s (40 atoms, 70 k-points, cell with vacuum) to 8.1 min (120 atoms, 30 k-points, cell with vacuum) on 16 vCPUs, summing to 27 min.", "Together these used 13 vCPU-hours.", "These runs were for 3 cuts of its faces together."]}}